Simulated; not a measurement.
{"formula": "Sc4SeS5", "space_group": "C2/m", "property": "point defect", "of": {"defect": "Nd on Sc's site", "site": ["Sc", "4i", 0.1809, 0, 0.1175]}, "method": {"name": "HSE06 supercell at one k-point, with the atoms held where r²SCAN left them after a search in PBEsol, and corrected for its size, with the 4f electrons of Nd held in the core, as many as Nd³⁺ has", "program": "VASP 6.6.1, with our DFT code for the band gap and the permittivities, and pydefect 0.10.1 for the correction", "known_error": "This sort of defect wasn't checked systematically, but donors' levels deeper than 0.1 eV were 0.3 eV from measured ones on average, and anion vacancies' 0.5 eV; any level at which the 4f shell of Nd gains or loses an electron is missing, and so is any charge that needs one."}, "notes": ["The 4f electrons of Nd are held in the core, so any band edge, level or trapping that they would bring is left out.", "An electron that might trap itself beside it wasn't sought. Only the nearest neighbours are listed, so longer bonds may be left out."], "caution": "Some of these results are doubtful; see the notes after them.", "structure": {"cell": {"a": 16.132, "b": 3.732, "c": 7.65, "beta": 105.49}, "sites": [["Sc", "4i", 0.1809, 0, 0.1175], ["Sc", "4i", 0.495, 0, 0.7297], ["Se", "2a", 0, 0, 0], ["S", "2c", 0, 0, 0.5], ["S", "4i", 0.3386, 0, 0.1343], ["S", "4i", 0.3379, 0, 0.674]], "relaxed_in": "r²SCAN", "starting_structure": "a calculated one from the Alexandria database"}, "values": {"host_band_gap_eV": 0.99, "stable_charges": [0], "further_charges_may_be_stable": true, "transition_levels": []}, "ground_state": {"method": "r²SCAN", "program": "our DFT code", "energy_above_hull_meV_per_atom": 95, "magnetic_order": "none"}, "notes_on_the_results": {"notes": ["Charges from +2 to −2 were calculated, in a supercell of 50 atoms whose images lie 9.8 Å apart. There, at one mean-value k-point, away from Γ, VASP relaxed 18 defect structures with PBEsol, and then, with r²SCAN, the best at each charge that the defect held. A relaxation stops, often at its first step in the second functional, once it is predicted to gain under 4 meV more in the first or 8 meV in the second, and that gain is counted. One that runs out of steps may have up to 50 meV left. The size correction (after Kumagai and Oba) uses a static permittivity of 14 to 21 by axis, from our DFT code's perturbation theory with r²SCAN. That functional gives this crystal a direct gap of only 0.44 eV, so the permittivity is a rough one, from a coarse k-mesh that avoids the points of high symmetry. Of two sites it is on the one that is lowest at a charge of 0, by 0.05 eV in PBEsol. Its other charges were started only there, and on another site its levels may differ.", "VASP then ran HSE06 on two of the defect's structures and on the perfect cell, with the atoms held. Those are the states that were stable in r²SCAN or might become so, and the hybrid hasn't tested any other charge. The valence-band top is the perfect cell's highest level, moved by r²SCAN's step from its k-point to the true top, and the gap of 1.0 eV is HSE06's by our DFT code.", "The study in r²SCAN has these doubts. At a charge of +1 no opposite charge draws the hole, and the perfect crystal may trap one about as deeply, as it did in about half of our other such cases. So that charge's energy and levels aren't settled. Whether a charge more positive than 0 is stable isn't known, since that turns on an energy that this method can't give. The hybrid ran only on its structures, so a level beside a charge of +1 isn't settled here either.", "The defect is neutral at every Fermi level, with no level found in the gap. No positive state was found to be stable in the gap (though the crossing (+1/0) lies only 0.05 eV inside the valence band). No negative state was found to be stable in the gap.", "Counting from the valence-band top, the study from r²SCAN's energies, in the same gap, has (+1/0) at 0.05 eV. That study's energy at a charge of +1 isn't plain r²SCAN's, whose self-interaction tends to spread a carrier. The trapped hole's energy is taken from its orbital, as calculated in the same structure without that carrier. Not all of that study's levels are settled.", "At a charge of 0, it has 5 S at 2.67 to 2.92 Å and 1 Se at 3.04 Å, where Sc had 5 S at 2.51 to 2.64 Å and 1 Se at 2.82 Å, and lies 0.5 Å off the site.", "The remaining notes are on the crystal's structure and ground state.", "In r²SCAN, a gap as narrow as this crystal's is often half the real one, or less."]}, "run_times": {"this_property": ["Our DFT code, r²SCAN single point (10 atoms, 36 k-points): 7 s on 4 vCPUs (AMD EPYC).", "Our DFT code, HSE06 single point with band energies (10 atoms, 80 k-points, bands at 2 k-points): 2.3 min on 16 vCPUs (AMD EPYC).", "Our DFT code, r²SCAN single point with band energies (10 atoms, 96 k-points, bands at 4 k-points): 12 s on 4 vCPUs (AMD EPYC).", "Our DFT code, r²SCAN DFPT permittivity and Born charges with their ground state (10 atoms, 36 k-points): 82 s on 16 vCPUs (AMD EPYC).", "Our DFT code, r²SCAN DFPT Γ-point phonons with their ground state (10 atoms, 36 k-points): 5.0 min on 16 vCPUs (AMD EPYC).", "pydefect, finite-size charge corrections, 21 runs: 2 to 4 s each on 4 vCPUs, summing to 56 s.", "Its runs, timed or not, include those on the perfect crystal, and the semilocal search for the defect's structures."]}}